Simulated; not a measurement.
{"material": "amorphous SiO₂/largely crystalline HfO₂ with an oxide layer of 50% Bi and 50% Sn, at 3.6×10¹⁴ cations/cm²", "family": "thinner and thicker dipole layers between amorphous silica and largely crystalline hafnia", "design": {"dopant": "Bi", "codopant": "Sn", "share": 50, "cations": 4}, "added_cations_1e14_per_cm2": {"Bi": 1.81, "Sn": 1.81}, "method": "Learned potentials made this structure. NEP89 quenched the two films, and PET-MAD relaxed them, and then, with every mass set to 25 u, melted the middle of the stack at 5000 K, held it at 3200 K for 4.5 ps, cooled it to 1400 K in 9 ps and then to 100 K, and relaxed it. r²SCAN at 500 eV (PAW, Γ point, dipole correction) then relaxed it for up to 12 steps, towards 0.12 eV/Å. Atoms tagged 0 stayed where the potentials put them, and those tagged 2 moved as one body. The undoped stacks' and crystalline oxides' values were calculated beforehand in the DFT code, with the same PAW files. A threshold shift is the vacuum step of a blank, which is the same stack with a layer of HfO₂, less this stack's. The blank's layer has as many cations as this one. What HSE06 adds to the blank is taken from a blank with eight. No cell was tested for whether bonds still join the silica to the hafnia.", "check_against_measurements": "At this dose the method failed its check. With La, Al and Y, mean shifts from the blank were 0.165 V off, where predicting no shift gives 0.166, though the three came out in the measured order. From the stack with no layer, which wasn't the check's zero, they were 0.05 V off. The measured values were interpolated or scaled from other doses, and the other elements and quantities are unchecked at this one. No measured shift was compared for Bi. No measured shift was compared for Sn.", "limits": "There is no silicon channel, gate metal or fixed charge, and the layer was put at the interface by hand. The potentials have no explicit long-range electrostatics. PET-MAD's energies favour large dipoles more than r²SCAN's do, so it probably exaggerates differences between layers. The slab's free faces can set its gap. The melt's height is fixed by an assumed volume for each oxide, which the added thickness mostly repeats.", "note": "This is one small glass. Its step scatters from glass to glass by 0.6 to 1.2 V, depending on the layer, so only the mean of many is a prediction. A state's shares are as the DFT code divides it among the atoms, and another division would give other shares.", "zero_of_the_shifts": "The blank only adds HfO₂ to HfO₂, which should shift nothing, yet its vacuum step lies 0.21 ± 0.05 V from that of the stack with no layer, for an unknown cause. So the zero of these shifts is unsure by about that much, and those from the blank were mostly more negative than the measured ones. This layer's mean shift is negative from the blank and positive from the stack with no layer, so the calculation doesn't show which way it moves a threshold.", "threshold_shift_of_all_cells_V": {"mean": -0.192, "standard_error": 0.061, "cells": 123, "mean_from_the_stack_with_no_layer": 0.01}, "r2SCAN": {"vacuum_step_hafnia_less_silica_eV": -0.65, "slab_gap_eV": 3.453, "highest_filled_state_shares": {"Si": 0.0, "O": 0.95, "Hf": 0.05, "Sn": 0.0, "Bi": 0.0}, "lowest_empty_state_shares": {"Si": 0.02, "O": 0.56, "Hf": 0.05, "Sn": 0.23, "Bi": 0.14}, "threshold_shift_V": -0.039, "largest_force_left_eV_per_angstrom": 0.112, "dopants": {"Bi": {"effective_coordination_number": 3.1, "oxygen_bond_angstrom": 2.156, "share_of_its_oxygens_on_Si": 0.0, "share_of_its_oxygens_on_Hf": 1.0}, "Sn": {"effective_coordination_number": 4.37, "oxygen_bond_angstrom": 1.989, "share_of_its_oxygens_on_Si": 0.38, "share_of_its_oxygens_on_Hf": 0.5}}, "Si_O_Si_bridges": 46, "oxygens_on_one_Si": 4, "O_O_bonds": 0}, "structure_from_the_learned_potentials": {"cell_angstrom": [10.5, 10.5, 28.0], "elements": "Si O O O O O O O O O Si O Si O O Si Si Si O O O O Si O O O O O Si O O Si O O O Si Si O O O O O O O O Si O Si O O Si Si Si O Si Si Si Si O O Si O O Si O O O Si O O Si O O O Hf Hf Hf O O Hf Hf O O O O Hf O O O Hf O O Hf O O O Hf O O Hf Hf Hf O Hf O O O O Hf O Hf O O O Hf Hf O O O O Hf O Hf O Hf O O O O Hf O O O O O O O Hf O O O O Hf Hf Sn O O Bi O O O O O Bi Sn", "tags": "10111111100010110000100100100100111111000100100010111111100011001100011121121111111122221112121212122121122122222111212221212212122211211121122211111111111", "positions_angstrom": [[6.932, 4.343, 11.583], [1.604, 3.578, 8.547], [8.913, 1.603, 9.651], [1.914, 0.873, 12.345], [7.495, 5.759, 12.13], [8.164, 9.618, 9.67], [7.254, 0.616, 11.558], [6.168, 4.594, 10.137], [5.622, 9.298, 10.366], [5.848, 6.997, 8.91], [1.526, 3.075, 7.014], [8.261, 9.441, 5.283], [8.478, 1.668, 11.223], [1.726, 1.472, 6.948], [4.84, 9.182, 15.141], [9.995, 6.629, 10.095], [8.939, 3.014, 5.929], [4.393, 4.19, 6.956], [9.164, 0.213, 7.406], [5.529, 4.785, 5.897], [3.778, 0.605, 10.502], [5.599, 0.946, 6.111], [9.341, 0.075, 5.788], [9.817, 6.953, 11.683], [7.541, 5.536, 7.467], [2.897, 3.779, 6.35], [4.386, 1.621, 12.801], [0.413, 10.182, 5.526], [8.28, 0.438, 8.726], [8.734, 7.352, 13.944], [4.138, 5.215, 8.189], [7.196, 8.347, 5.915], [10.286, 5.059, 9.771], [7.518, 8.425, 11.928], [0.785, 2.602, 10.717], [0.728, 1.075, 11.276], [1.434, 9.07, 9.345], [6.004, 3.721, 12.749], [1.435, 9.415, 7.766], [3.192, 10.084, 5.878], [8.231, 4.339, 5.226], [9.769, 1.079, 12.036], [5.116, 2.912, 7.652], [6.744, 0.899, 8.441], [8.482, 6.83, 9.561], [7.1, 5.345, 5.907], [7.702, 2.66, 6.952], [7.386, 6.855, 8.411], [2.98, 8.757, 9.764], [7.171, 6.848, 5.227], [1.018, 4.009, 9.973], [5.073, 5.668, 9.484], [3.483, 0.468, 12.116], [8.106, 3.218, 11.478], [4.249, 9.791, 9.67], [8.349, 7.11, 12.402], [7.101, 9.6, 10.909], [1.708, 10.411, 6.51], [7.702, 8.119, 7.444], [9.097, 1.572, 5.137], [4.632, 3.113, 13.324], [3.519, 4.197, 12.764], [4.488, 10.1, 8.107], [6.295, 1.896, 7.25], [0.569, 7.699, 9.531], [3.818, 9.477, 12.576], [5.653, 8.899, 5.933], [4.717, 10.113, 6.498], [10.487, 3.394, 6.44], [1.99, 4.924, 10.865], [3.13, 5.505, 11.821], [4.248, 6.08, 10.809], [4.675, 6.03, 22.863], [1.031, 6.057, 19.191], [4.714, 6.121, 17.171], [6.114, 9.533, 21.336], [10.339, 2.32, 17.554], [5.963, 4.472, 17.209], [1.195, 7.874, 17.242], [7.426, 0.908, 18.535], [2.562, 7.91, 18.778], [6.787, 1.953, 16.707], [9.324, 8.052, 18.069], [6.321, 6.049, 19.284], [2.233, 6.032, 22.812], [0.864, 2.532, 21.331], [9.926, 9.532, 22.862], [4.999, 0.783, 21.045], [3.558, 6.004, 18.835], [4.916, 2.702, 16.89], [8.712, 2.844, 18.552], [10.248, 7.782, 21.048], [5.135, 9.401, 17.078], [5.0, 7.781, 21.049], [3.764, 7.904, 17.161], [10.249, 4.283, 21.047], [0.075, 9.61, 17.482], [2.233, 2.532, 22.804], [6.26, 7.505, 17.12], [8.78, 4.28, 22.44], [6.117, 2.532, 21.341], [7.296, 4.25, 18.725], [9.926, 6.031, 22.862], [7.474, 7.664, 18.676], [3.753, 9.577, 18.922], [4.999, 4.28, 21.048], [2.275, 0.779, 20.849], [1.157, 2.514, 19.234], [0.865, 6.032, 21.336], [2.234, 9.535, 22.809], [3.527, 4.279, 22.437], [7.484, 2.534, 22.818], [7.527, 4.277, 20.856], [4.289, 0.778, 17.15], [2.317, 4.268, 18.705], [10.407, 6.23, 17.534], [7.527, 0.787, 20.856], [3.618, 2.7, 18.606], [7.526, 7.781, 20.855], [4.674, 9.531, 22.86], [3.527, 0.78, 22.434], [6.225, 2.484, 19.202], [6.114, 6.03, 21.338], [3.876, 6.36, 15.156], [3.528, 7.78, 22.438], [7.484, 9.535, 22.809], [9.742, 9.504, 15.6], [2.277, 4.283, 20.85], [1.197, 9.534, 19.239], [8.779, 7.781, 22.439], [9.928, 2.53, 22.86], [10.248, 0.781, 21.044], [9.519, 1.887, 15.817], [0.699, 4.235, 17.317], [4.675, 2.529, 22.863], [6.533, 9.522, 19.153], [1.332, 0.788, 17.249], [2.737, 0.824, 18.724], [7.484, 6.033, 22.811], [8.575, 5.68, 18.068], [1.671, 8.795, 14.328], [2.277, 7.781, 20.854], [0.864, 9.532, 21.335], [8.78, 0.781, 22.439], [3.52, 8.177, 14.075], [0.821, 10.346, 10.184], [0.381, 6.174, 15.475], [2.32, 4.923, 14.98], [7.183, 10.053, 16.889], [3.324, 4.454, 16.83], [2.674, 6.631, 12.869], [9.359, 0.474, 18.287], [4.515, 3.086, 14.923], [7.974, 0.651, 15.228], [10.48, 7.946, 14.62]]}, "structure_after_r2SCAN": {"cell_angstrom": [10.5, 10.5, 28.0], "elements": "Si O O O O O O O O O Si O Si O O Si Si Si O O O O Si O O O O O Si O O Si O O O Si Si O O O O O O O O Si O Si O O Si Si Si O Si Si Si Si O O Si O O Si O O O Si O O Si O O O Hf Hf Hf O O Hf Hf O O O O Hf O O O Hf O O Hf O O O Hf O O Hf Hf Hf O Hf O O O O Hf O Hf O O O Hf Hf O O O O Hf O Hf O Hf O O O O Hf O O O O O O O Hf O O O O Hf Hf Sn O O Bi O O O O O Bi Sn", "tags": "10111111100010110000100100100100111111000100100010111111100011001100011121121111111122221112121212122121122122222111212221212212122211211121122211111111111", "positions_angstrom": [[6.824, 4.36, 11.663], [1.604, 3.578, 8.547], [8.858, 1.623, 9.664], [1.861, 0.971, 12.279], [7.467, 5.75, 12.175], [8.151, 9.62, 9.66], [7.207, 0.586, 11.558], [6.075, 4.61, 10.208], [5.581, 9.306, 10.365], [5.848, 6.997, 8.91], [1.526, 3.075, 7.014], [8.261, 9.441, 5.283], [8.397, 1.671, 11.235], [1.726, 1.472, 6.948], [4.333, 9.513, 15.238], [9.972, 6.654, 10.104], [8.939, 3.014, 5.929], [4.393, 4.19, 6.956], [9.164, 0.213, 7.406], [5.529, 4.785, 5.897], [3.812, 0.71, 10.488], [5.599, 0.946, 6.111], [9.341, 0.075, 5.788], [9.784, 6.91, 11.696], [7.541, 5.536, 7.467], [2.897, 3.779, 6.35], [4.254, 1.806, 12.833], [0.413, 10.182, 5.526], [8.28, 0.438, 8.726], [8.626, 7.427, 13.946], [4.138, 5.215, 8.189], [7.196, 8.347, 5.915], [10.253, 5.1, 9.701], [7.489, 8.388, 11.863], [0.698, 2.672, 10.696], [0.652, 1.14, 11.239], [1.39, 9.119, 9.357], [5.876, 3.841, 12.869], [1.435, 9.415, 7.766], [3.192, 10.084, 5.878], [8.231, 4.339, 5.226], [9.716, 1.129, 12.03], [5.116, 2.912, 7.652], [6.744, 0.899, 8.441], [8.463, 6.852, 9.567], [7.1, 5.345, 5.907], [7.702, 2.66, 6.952], [7.386, 6.855, 8.411], [2.932, 8.86, 9.809], [7.171, 6.848, 5.227], [0.981, 4.06, 9.944], [5.037, 5.698, 9.498], [3.44, 0.62, 12.091], [7.949, 3.189, 11.538], [4.227, 9.854, 9.683], [8.319, 7.107, 12.41], [7.071, 9.585, 10.887], [1.708, 10.411, 6.51], [7.702, 8.119, 7.444], [9.097, 1.572, 5.137], [4.441, 3.304, 13.388], [3.396, 4.402, 12.774], [4.488, 10.1, 8.107], [6.295, 1.896, 7.25], [0.536, 7.743, 9.555], [3.774, 9.63, 12.566], [5.653, 8.899, 5.933], [4.717, 10.113, 6.498], [10.487, 3.394, 6.44], [1.929, 5.003, 10.83], [3.03, 5.666, 11.785], [4.172, 6.18, 10.767], [4.124, 6.384, 22.967], [0.456, 6.426, 19.278], [4.177, 6.464, 17.26], [5.562, 9.887, 21.44], [9.766, 2.653, 17.69], [5.39, 4.804, 17.335], [0.613, 8.238, 17.297], [6.869, 1.253, 18.675], [1.98, 8.246, 18.859], [6.246, 2.288, 16.815], [8.777, 8.375, 18.215], [5.77, 6.407, 19.383], [1.682, 6.386, 22.916], [0.312, 2.886, 21.435], [9.374, 9.886, 22.966], [4.448, 1.137, 21.149], [2.974, 6.316, 18.888], [4.372, 3.034, 16.992], [8.142, 3.182, 18.683], [9.696, 8.136, 21.152], [4.55, 9.733, 17.174], [4.449, 8.135, 21.153], [3.176, 8.227, 17.234], [9.698, 4.637, 21.151], [-0.529, 9.957, 17.59], [1.682, 2.886, 22.908], [5.683, 7.865, 17.24], [8.228, 4.635, 22.544], [5.565, 2.886, 21.445], [6.746, 4.613, 18.834], [9.374, 6.386, 22.966], [6.916, 8.024, 18.786], [3.183, 9.904, 19.006], [4.448, 4.635, 21.152], [1.724, 1.134, 20.953], [0.604, 2.84, 19.344], [0.313, 6.387, 21.44], [1.682, 9.89, 22.913], [2.976, 4.634, 22.541], [6.933, 2.889, 22.922], [6.976, 4.632, 20.96], [3.722, 1.118, 17.25], [1.752, 4.595, 18.792], [9.86, 6.552, 17.624], [6.976, 1.141, 20.96], [3.047, 3.048, 18.692], [6.975, 8.136, 20.959], [4.123, 9.885, 22.964], [2.976, 1.134, 22.538], [5.655, 2.839, 19.287], [5.562, 6.385, 21.442], [3.472, 6.663, 15.203], [2.977, 8.134, 22.542], [6.932, 9.889, 22.913], [9.301, 9.746, 15.666], [1.726, 4.638, 20.954], [0.634, 9.868, 19.327], [8.227, 8.135, 22.543], [9.376, 2.884, 22.964], [9.696, 1.135, 21.148], [8.952, 2.173, 15.96], [0.108, 4.555, 17.467], [4.123, 2.883, 22.967], [5.967, 9.869, 19.265], [0.755, 1.123, 17.362], [2.163, 1.162, 18.821], [6.933, 6.387, 22.915], [8.002, 6.018, 18.089], [1.339, 8.996, 14.171], [1.725, 8.136, 20.958], [0.313, 9.886, 21.439], [8.228, 1.135, 22.543], [3.21, 8.417, 14.037], [0.748, 10.412, 10.145], [0.105, 6.438, 15.6], [1.92, 5.24, 14.945], [6.644, 10.385, 17.006], [2.765, 4.748, 16.845], [2.553, 6.842, 12.766], [8.794, 0.816, 18.446], [4.193, 3.308, 14.975], [7.334, 1.044, 15.359], [10.2, 8.242, 14.786]]}, "run_times": ["melt and quench of 2 cells with the learned potential PET-MAD, 64 runs (155 atoms): 1,879 to 5,284 s each on 4 vCPUs (AMD EPYC, Intel Xeon).", "r²SCAN relaxation, 128 runs (155 atoms): 81 to 1,087 s each on 16 vCPUs (AMD EPYC, Intel Xeon).", "HSE06 single point, 4 runs (155 atoms): 502 to 830 s each on 16 vCPUs (AMD EPYC, Intel Xeon)."]}